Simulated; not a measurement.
{"formula": "AgZnInF6", "space_group": "P-31c", "property": "Bader charges", "method": {"name": "r²SCAN, with Bader's analysis of the density", "program": "our DFT code", "known_error": "In our tests on over 100 crystals, our DFT code's and VASP's mean charges of an element differed by 0.01 e in the median, and by about 0.3 e at most, in perchlorates, where our DFT code's match a calculation with all the electrons."}, "notes": ["A Bader charge is not an oxidation state: in a salt it's usually smaller, and in an alloy it also counts how the atoms share the space.", "Our own script averages the atoms' charges, and gives any maximum of the density on a bond between two like atoms of a non-metal or metalloid to those atoms.", "The remaining notes are on the crystal's structure and ground state.", "r²SCAN puts Cu's and Ag's filled d levels too high, so such a compound's gap is typically 1 to 2 eV too narrow, and can close."], "structure": {"cell": {"a": 5.514, "c": 9.975}, "sites": [["Ag", "2b", 0, 0, 0], ["Zn", "2c", "1/3", "2/3", 0.25], ["In", "2d", "2/3", "1/3", 0.25], ["F", "12i", 0.0069, 0.3722, 0.1404]], "relaxed_in": "r²SCAN", "starting_structure": "a calculated one from the Alexandria database"}, "values": {"mean_charges_e": {"Ag": 0.83, "Zn": 1.51, "In": 2.18, "F": -0.75}, "mean_basin_volumes_Å3": {"Ag": 20.5, "Zn": 8.7, "In": 11.5, "F": 15.1}}, "ground_state": {"method": "r²SCAN", "program": "our DFT code", "energy_above_hull_meV_per_atom": 37, "magnetic_order": "none"}, "run_times": {"this_property": ["Our DFT code, r²SCAN single point with Bader charges (18 atoms, 196 k-points): 24 s on 4 vCPUs (AMD EPYC)."]}}